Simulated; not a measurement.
{"formula": "Na2PuCl5", "space_group": "Cmcm", "property": "relaxed structure and formation energy", "method": {"name": "r²SCAN+rVV10", "program": "dft", "known_error": "On compounds of Pa to Cm in our tests, with or without rVV10, it missed over 50 measured formation enthalpies by 0.07 to 0.08 eV per atom and 147 volumes by 2.2% on average."}, "notes": ["A learned potential took the relaxation's first steps, and DFT finished it. No distortion of lower symmetry was looked for, except any that an order of spins or orbitals brings, so the crystal may be unstable against one.", "The values with spin–orbit coupling rest on a further run, with no atom moved and the spins started along c. All the others leave it out. With Pa to Cm we haven't tested the coupling's effect on the formation energy against measurement, and it can differ much between functionals and between programs.", "The hull is built from a list of measured and predicted phases of these elements, in the same method. Most of those were relaxed by a learned potential and then loosely by DFT, which in a few left the potential's cell as it was.", "In our tests the cohesive energies of Th to Cm missed by up to 1 eV per atom.", "The density takes Pu's mass number as 244.", "A label such as Cl1 counts that element's sites, in the structure's order.", "The formation energy is relative to bcc Na, distorted δ-Pu (not its usual form, antiferromagnetic in r²SCAN+rVV10, unlike the real metal) and Cl₂ molecules.", "Our list of phases has no other structure of this formula, so none was compared.", "A partly filled 5f shell has several states in r²SCAN, and a calculation can end in one that is up to 0.1 eV per atom above the lowest, with another gap and another ranking of the magnetic orders.", "The moments on plutonium are the spins alone, without the orbital moment, which opposes the spin and is usually as large or larger. The real moments on plutonium, and their order, may be quite different, or they may vanish. With five 5f electrons plutonium's real moment is about 1 μB at most, and with six it is zero, so a larger spin here doesn't mean a larger real moment.", "Plutonium has no stable isotope, so this crystal is radioactive.", "r²SCAN+rVV10 can choose the wrong magnetic order, or give one to a crystal that really has none."], "caution": "Some of these results are doubtful; see the notes after them.", "structure": {"cell": {"a": 5.387, "b": 13.243, "c": 13.575}, "sites": [["Na", "8f", 0, 0.1481, 0.0548], ["Pu", "4c", 0, 0.8053, 0.25], ["Cl", "4c", 0, 0.2511, 0.25], ["Cl", "8f", 0, 0.0463, 0.6199], ["Cl", "8f", 0, 0.3136, 0.5834]], "relaxed_in": "r²SCAN+rVV10", "before_relaxation": {"source": "a calculated one from the Alexandria database", "space_group": "Cmcm", "cell": {"a": 5.412, "b": 13.773, "c": 13.866}, "sites": [["Na", "8f", 0, 0.1464, 0.0551], ["Pu", "4c", 0, 0.8135, 0.25], ["Cl", "4c", 0, 0.266, 0.25], ["Cl", "8f", 0, 0.0458, 0.6193], ["Cl", "8f", 0, 0.3055, 0.5897]]}}, "values": {"formation_energy_eV_per_atom": -2.247, "energy_above_hull_meV_per_atom": 84, "cohesive_energy_eV_per_atom": 3.81, "band_gap_eV": 0.94, "gap_is_direct": true, "least_direct_gap_eV": 0.94, "density_g_per_cm3": 3.2, "volume_Å3_per_atom": 30.27, "magnetic_order": "ferromagnetic", "kind_of_order_is_decided_in_this_method": false, "net_moment_μB_per_formula_unit": 5.0, "formation_energy_with_spin_orbit_eV_per_atom": -2.23, "band_gap_with_spin_orbit_eV": 0.88, "dimensions_of_bonding": 3, "is_polar": false, "nearest_neighbours_Å": {"Pu–Cl": 2.64, "Na–Cl": 2.72}, "neighbours": {"Na": "6 Cl at 2.72 to 2.98 Å [NaCl₆ octahedron, angles 78 to 103°]", "Pu": "6 Cl (2 at 2.64, 2 at 2.76 and 2 at 2.79 Å)", "Cl1": "2 Pu at 2.79 Å and 2 Na at 2.98 Å", "Cl2": "1 Pu at 2.64 Å and 2 Na at 2.72 and 2.73 Å", "Cl3": "1 Pu at 2.76 Å and 3 Na (2 at 2.77 and 1 at 2.88 Å)"}, "lowest_mixture_of_other_formulas": [{"formula": "NaCl", "space_group": "Fm-3m", "share_of_atoms": 0.5, "formation_energy_eV_per_atom": -2.147, "structure_is_from": "the Materials Project"}, {"formula": "PuCl3", "space_group": "P6_3/m", "share_of_atoms": 0.5, "formation_energy_eV_per_atom": -2.514, "structure_is_from": "the Materials Project"}], "energy_above_that_mixture_meV_per_atom": 84}, "notes_on_the_results": {"notes": ["Through its 6 Cl, Na shares edges with 3 Na and 3 Pu, and corners with 3 Na (Na–Cl–Na 126 to 153°) and 1 Pu. Through its 6 Cl, Pu shares edges with 6 Na, and corners with 2 Na and 2 Pu (Pu–Cl–Pu 150°).", "The magnetic order is undecided, since the lowest states are too close to rank with confidence.", "The band gap is direct, at the zone-boundary point k = (0.5, 0.5, 0). Both edges of the gap belong to the majority spin. r²SCAN puts the filled 5f levels of plutonium too high and the empty ones too low, so the real gap may be much wider than r²SCAN's, as it was by 1.5 to 2 eV in our tests of three dioxides. Here k is in the reciprocal axes of the conventional cell."]}, "run_times": {"relaxation_and_ground_state": ["The learned potential PET-OMat, first guess at the structure, which DFT may not use (16 atoms): 8 s on 4 vCPUs (AMD EPYC).", "r²SCAN+rVV10 single point (16 atoms, 24 k-points, spin-polarised): 3.0 min on 4 vCPUs (Intel Xeon).", "r²SCAN+rVV10 single point, 15 runs (spin-polarised): from 25 s (16 atoms, 48 k-points, light settings) to 16 min (64 atoms, 36 k-points) on 16 vCPUs, summing to 41 min.", "r²SCAN+rVV10 relaxation (16 atoms, 48 k-points, spin-polarised, 9 steps): 4.6 min on 16 vCPUs (Intel Xeon).", "r²SCAN+rVV10 single point with band energies, 3 runs (16 atoms, spin-polarised): from 48 s (24 k-points, bands at 14 k-points) to 1.7 min (144 k-points, bands at 73 k-points) on 16 vCPUs (Intel Xeon), summing to 4.1 min.", "r²SCAN+rVV10+SOC single point with band energies (16 atoms, 24 k-points, bands at 14 k-points): 4.1 min on 16 vCPUs (Intel Xeon).", "Together these used 14 vCPU-hours."]}}